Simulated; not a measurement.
{"formula": "K2CeCl8", "space_group": "C2/m", "property": "effective masses", "method": {"name": "r²SCAN+rVV10 without spin–orbit coupling or phonons, as the bare bands' conductivity masses, averaged over each edge's carriers at 300 K", "program": "The DFT code and BoltzTraP2 26.3.1"}, "notes": ["A carrier's mass is the harmonic mean over directions.", "The distance to the next band is the least at one k-point, among the states within 0.1 eV of the edge.", "A density-of-states mass gives the effective density of states at 300 K, and can lie under the conductivity mass where a band isn't parabolic.", "Values are capped at 50 mₑ. A heavier mass is only rough, and the interpolation's noise can make it far too light.", "Coordinates of k are in the reciprocal axes of the conventional cell.", "The remaining notes are on the crystal's structure and ground state.", "The gap of a halide in r²SCAN+rVV10 is typically 25 to 35% too narrow, by our tests."], "caution": "Some of these results are doubtful; see the notes after them.", "structure": {"cell": {"a": 11.24, "b": 9.077, "c": 7.869, "beta": 115.58}, "sites": [["K", "4i", 0.2648, 0, 0.6207], ["Ce", "2a", 0, 0, 0], ["Cl", "4i", 0.2286, 0, 0.9836], ["Cl", "4i", 0.4248, 0, 0.3658], ["Cl", "8j", 0.0889, 0.197, 0.2714]], "relaxed_in": "r²SCAN+rVV10", "starting_structure": "a calculated one from the Alexandria database"}, "values": {"electron_mass_mₑ": "over 50", "electron_masses_by_direction_mₑ": {"at 16° from the normal to the bc plane": "over 50", "across that direction": "over 50"}, "electron_density_of_states_mass_mₑ": 36, "effective_density_of_conduction_states_at_300_K_per_cm3": 5.3e+21, "conduction_bottom_at": "zone-boundary point k = (1, 0, 0)", "distance_to_the_next_conduction_band_eV": 0.17, "hole_mass_mₑ": 6.2, "hole_masses_by_direction_mₑ": {"at 7° from the normal to the bc plane": 3.8, "along b": 6.2, "at 7° from c": 16}, "hole_density_of_states_mass_mₑ": 5.9, "effective_density_of_valence_states_at_300_K_per_cm3": 3.6e+20, "valence_top_at": "zone-boundary point k = (0, 0, 0.5)", "distance_to_the_next_valence_band_eV": 0.1}, "ground_state": {"method": "r²SCAN+rVV10", "program": "dft", "energy_above_hull_meV_per_atom": 39, "magnetic_order": "none"}, "notes_on_the_results": {"notes": ["The conduction band comes within 0.02 eV of its bottom at the zone-boundary point k = (0, 0, 0.5) too.", "Electrons, whose edge lies at the zone-boundary point k = (1, 0, 0): 9500 mₑ at 16° from the normal to the bc plane and over 100000 across that direction, with a harmonic mean of 26000. Their band comes within 0.02 eV of that edge at the zone-boundary point k = (0, 0, 0.5), where the gap counts as direct. Their density-of-states mass, with all bands and valleys, is 35.6 mₑ. At the edge's own wavevector, the next band lies 0.17 eV higher. Among the states within 0.1 eV of the edge, that vertical distance is no smaller.", "The gap of these bands, 1.54 eV, is well under HSE06's with spin–orbit coupling, 2.92, so their edges may be other states than the real ones, or have other shapes.", "The conduction band may be cerium's 4f, which r²SCAN misplaces."], "on_the_method": {"known_error": "We have no test on bands as narrow as its electrons' and holes', whose masses depend strongly on the functional, and whose real carriers often hop as small polarons."}}, "run_times": {"this_property": ["r²SCAN+rVV10 single point with band energies, 4 runs (11 atoms, 36 k-points): from 9 s (bands at 46 k-points) to 24 s (bands at 320 k-points) on 16 vCPUs (Intel Xeon), summing to 78 s.", "r²SCAN+rVV10 single point with band energies (11 atoms, 36 k-points, bands at 1 k-point): 13 s on 4 vCPUs (Intel Xeon).", "BoltzTraP2, band interpolation and Boltzmann transport (11 atoms, 11 bands, 245 irreducible k-points): 4 s on 4 vCPUs (AMD EPYC).", "Together these used 22 vCPU-minutes."]}}